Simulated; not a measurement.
{"formula": "Zr2Mn2C3", "space_group": "C2/m", "property": "relaxed structure and formation energy", "method": {"name": "r²SCAN", "program": "dft", "known_error": "On magnetic metals in our tests, it missed measured formation enthalpies by 0.08 eV per atom and volumes by 2% on average. Its competing phases and elements may have used any of our builds. Put on one zero, their energies agreed within 0.13 meV per atom in nine of ten, but about one magnetic run in fifty ended in another state."}, "notes": ["A learned potential took the relaxation's first steps, and DFT finished it. No distortion of lower symmetry was looked for, except any that an order of spins or orbitals brings, so the crystal may be unstable against one.", "The hull is built from a list of measured and predicted phases of these elements, in the same method. Most of those were relaxed by a learned potential and then loosely by DFT, which in a few left the potential's cell as it was.", "In our tests the cohesive energies of 22 transition metals missed by 0.4 eV per atom on average, and a compound carries its elements' errors in proportion.", "A label such as C1 counts that element's sites, in the structure's order.", "Our list of phases has no other structure of this formula, so none was compared.", "r²SCAN can give a metal moments that are too large, or that the real one lacks, and can choose the wrong order."], "caution": "Some of these results are doubtful; see the notes after them.", "structure": {"cell": {"a": 10.776, "b": 3.199, "c": 5.244, "beta": 108.25}, "sites": [["Zr", "4i", 0.3863, 0, 0.157], ["Mn", "4i", 0.1484, 0, 0.3417], ["C", "2a", 0, 0, 0], ["C", "4i", 0.2462, 0, 0.7353]], "relaxed_in": "r²SCAN", "before_relaxation": {"source": "a guess, made by putting other elements into a known structure and scaling its cell", "space_group": "C2/m", "cell": {"a": 11.045, "b": 3.141, "c": 5.302, "beta": 114.61}, "sites": [["Zr", "4i", 0.3946, 0, 0.1897], ["Mn", "4i", 0.1575, 0, 0.3275], ["C", "2a", 0, 0, 0], ["C", "4i", 0.2552, 0, 0.7319]]}}, "values": {"formation_energy_eV_per_atom": -0.542, "energy_above_hull_meV_per_atom": 64, "cohesive_energy_eV_per_atom": 6.35, "band_gap_eV": 0.0, "states_at_fermi_level_per_eV_per_atom": 0.09, "unenhanced_sommerfeld_coefficient_mJ_per_K2_per_mol_of_atoms": 0.22, "density_g_per_cm3": 6.35, "volume_Å3_per_atom": 12.27, "magnetic_order": "antiferromagnetic", "kind_of_order_is_decided_in_this_method": true, "net_moment_μB_per_formula_unit": 0.0, "dimensions_of_bonding": 3, "is_polar": false, "nearest_neighbours_Å": {"Mn–C": 1.99, "Zr–C": 2.25}, "neighbours": {"Zr": "5 C (1 at 2.25, 2 at 2.32 and 2 at 2.33 Å), 7 Mn at 2.99 to 3.20 Å and 6 Zr at 3.20 to 3.66 Å", "Mn": "4 C (1 at 1.99, 1 at 2.00 and 2 at 2.07 Å), 2 Mn at 2.80 Å and 7 Zr at 2.99 to 3.20 Å", "C1": "2 Mn at 1.99 Å (180° apart) and 4 Zr at 2.32 Å", "C2": "3 Mn (1 at 2.00 and 2 at 2.07 Å) and 3 Zr (1 at 2.25 and 2 at 2.33 Å)"}, "lowest_mixture_of_other_formulas": [{"formula": "ZrC", "space_group": "Fm-3m", "share_of_atoms": 0.571, "formation_energy_eV_per_atom": -1.003, "structure_is_from": "the Materials Project"}, {"formula": "Mn2C", "space_group": "Pnnm", "share_of_atoms": 0.429, "formation_energy_eV_per_atom": -0.077, "structure_is_by_analogy": true}], "energy_above_that_mixture_meV_per_atom": 64}, "notes_on_the_results": {"notes": ["The states at the Fermi level are averaged over about 0.1 eV. Its bands overlap so little that this average may be what gives it most of them, so they and the Sommerfeld coefficient are only rough.", "Through its 5 C, Zr shares edges with 5 Zr and 3 Mn, and corners with 2 Zr (Zr–C–Zr 180°) and 7 Mn. Through its 4 C, Mn shares edges with 3 Zr and 2 Mn, and corners with 7 Zr and 3 Mn (Mn–C–Mn 101 to 180°).", "The formation energy is relative to ω-Zr (lower in r²SCAN than its usual form), antiferromagnetic δ-Mn (lower in r²SCAN than its usual form) and graphite.", "In its magnetic order, a distortion strains the crystal by up to 0.6% and shifts atoms by up to 0.05 Å, which is averaged out in the structure that is given.", "It has no gap, as the valence and conduction bands overlap, by at least 0.05 eV."]}, "run_times": {"relaxation_and_ground_state": ["The learned potential PET-OMat, first guess at the structure, which DFT may not use (7 atoms): 8 s on 4 vCPUs (AMD EPYC).", "r²SCAN single point, 14 runs (7 atoms): from 7 s (120 k-points, spin-polarised) to 19 s (384 k-points, spin-polarised, light settings) on 4 vCPUs (AMD EPYC), summing to 3.2 min.", "r²SCAN single point, 26 runs (spin-polarised): from 10 s (14 atoms, 216 k-points, light settings) to 33 s (14 atoms, 540 k-points) on 16 vCPUs, summing to 6.5 min.", "r²SCAN relaxation, 7 runs (spin-polarised): from 16 s (14 atoms, 225 k-points, 7 steps) to 42 s (14 atoms, 245 k-points, 10 steps) on 16 vCPUs, summing to 2.9 min.", "r²SCAN single point with band energies, 3 runs (14 atoms, 560 k-points, spin-polarised): from 32 s (bands at 45 k-points) to 64 s (bands at 664 k-points) on 16 vCPUs, summing to 2.2 min.", "Together these used 3.3 vCPU-hours."]}}